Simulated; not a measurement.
{"formula": "WMn2B4", "space_group": "Immm", "property": "magnetocrystalline anisotropy and orbital moments", "method": {"name": "r²SCAN with spin–orbit coupling, in the projected form, by second variation, summed by tetrahedra", "program": "dft", "known_error": "On 20 ferromagnetic metals in our tests, given their measured structures and orders, it had the measured easy direction for 16 and the anisotropy constant within a factor of two for 10, but another order can reverse its sign. r²SCAN has no unique form for spins that can tilt. On 60 random magnets with small cells, in the DFT code but with smearing, older PAW data and coarser k-meshes, the spin–orbit part in its multicollinear form, which we trust less, differed from the projected form's by a median of 21%, and had the other sign for 6. In the projected form, second variation came within 10% of self-consistent runs for 56 of the 58 of those that had both."}, "notes": ["The anisotropy field is 2K/M, the magnetic hardness is √(K/μ₀M²), and the bound on the energy product is for a coercivity as large as that field.", "With so heavy an element, second variation can be a third off a self-consistent result.", "The anisotropy is for 0 K, and includes the dipolar energy. We haven't tested the orbital moments against measurements.", "An element's sites are numbered as they come in the structure.", "The remaining notes are on the crystal's structure and ground state.", "r²SCAN can give a metal moments that are too large, or that the real one lacks, and can choose the wrong order."], "values": {"anisotropy_constant_MJ_per_m3": 1.9, "anisotropy_energy_meV_per_magnetic_atom": 0.36, "easy_axis": "a", "hard_axis": "c", "direction_is_clear_of_the_k_point_error": true, "anisotropy_field_T": 5.8, "magnetic_hardness_parameter": 1.88, "bound_on_the_energy_product_kJ_per_m3": 134, "spin_magnetisation_T": 0.82, "orbital_moments_μB": {"spins along a": {"W": 0.001, "Mn": 0.031, "B2": 0.002}, "spins along b": {"W": 0.008, "Mn": 0.036, "B2": 0.002}}}, "structure": {"cell": {"a": 3.008, "b": 3.087, "c": 12.867}, "sites": [["W", "2a", 0, 0, 0], ["Mn", "4j", 0.5, 0, 0.1866], ["B", "4i", 0, 0, 0.4288], ["B", "4j", 0.5, 0, 0.3539]], "relaxed_in": "r²SCAN", "starting_structure": "a calculated one from the Materials Project"}, "ground_state": {"method": "r²SCAN", "program": "dft", "energy_above_hull_meV_per_atom": 37, "magnetic_order": "ferromagnetic"}, "notes_on_the_results": {"notes": ["Spin–orbit coupling is added to the collinear state by second variation. In r²SCAN the spin moments within atomic spheres are W −0.06, Mn 2.17, B2 −0.07 μB.", "The easiest direction is a. Spins along b cost 0.355 meV per magnetic atom more, and along c, the hardest, 0.382. The barrier between the first two is K = 1.90 MJ/m³, to within about 0.06 from the k-points and how they are summed.", "In meV per magnetic atom, the energy along b less that along a is made of +0.350 from spin–orbit coupling in second variation with smearing, +0.005 from removing the smearing and +0.000 from the dipolar fields between the atoms (without a sample's shape). Half the change in each element's spin–orbit energy is W +0.279, Mn +0.068, B +0.000. That splits what two elements cause together equally between them, and would add up to the first part if second order were exact.", "Orbital moments are means over a site's atoms, projected on orthogonalised (Löwdin) atomic orbitals, in second variation, and positive where parallel to the atom's spin.", "The dipolar part is summed over the spin density of the run without spin–orbit coupling. It leaves out each atom's field on itself, taking an atom to be all the points that lie nearest to it. With touching spheres as the atoms, it would be +0.002 meV per magnetic atom, in place of +0.000.", "In its projected form, r²SCAN sees the spin density only along the direction that is being tested, so a tilt of the spins away from that direction has no exchange field.", "The finest k-mesh has 15,552 points. The directions' energies are summed on it by tetrahedra, which have no smearing but converge more slowly with the k-mesh. The density, the spin and orbital moments and the elements' shares have a Gaussian smearing of 0.1 eV. The PAW data and the cutoff, of 528 eV, are the defaults of the DFT code."]}, "run_times": {"this_property": ["r²SCAN single point (7 atoms, 576 k-points, spin-polarised): 36 s on 4 vCPUs (Intel Xeon).", "NumPy and SciPy, dipolar sum over the spin density: 7 s on 4 vCPUs (Intel Xeon).", "r²SCAN single point with force-theorem magnetic anisotropy, continued from the converged state, 2 runs (7 atoms, 576 k-points, spin-polarised): 5.7 min (4,608-point k-mesh for the non-self-consistent bands) and 11 min (15,552-point k-mesh for the non-self-consistent bands) on 4 vCPUs (Intel Xeon).", "Together these used 69 vCPU-minutes."]}}